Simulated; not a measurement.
{"guest": "Sc", "face": "IrAl(110)", "about": "Sc in place of Ir, from the face inwards. That bears on whether it gathers at the face of a growing film of IrAl, or is buried in it. The face was cut from the crystal with a = 3.01 Å, with Al and Ir outermost.", "method": "Plane-wave PAW DFT in VASP 6.6.1, with its usual datasets at 450 eV. rev-vdW-DF2 made the structures, from the proposals of the learned potential PET-MAD. RPBE, BEEF-vdW and r²SCAN+rVV10 are single points on those, with all lengths scaled to each one's own lattice. The face is an ideal one, in a small cell with no other defect, and energies are electronic unless they say otherwise. The slab is Al24Ir24, 10.8 Å thick with its lowest 16 atoms held, in a cell of 0.51 nm² by 24.1 Å. Its k-mesh is 3×3 for structures and 5×5 for energies, which are extrapolated from a Gaussian smearing of 0.2 eV, and have a dipole correction. The slab's runs have no spin, and each state was tested for a magnet from one start in rev-vdW-DF2. Against rev-vdW-DF2's, lengths are +0.8% in RPBE, +0.5% in BEEF-vdW, -0.5% in r²SCAN+rVV10. The guest is counted from solid Sc, and the atom that it replaces from solid Ir, which needn't be in equilibrium with this compound.", "search": "One Ir atom was replaced in each of 3 of its planes. At each site, PET-MAD relaxed 32 starts up to 1.5 Å off the site, and DFT the lowest one or two that stayed within 2.4 Å of it and left the other atoms on theirs. Any structure in which whole planes of the film had slid was set aside, even if lower, since these values are for the unfaulted film. The guest may be lower between the atoms, on top of the face, or where a neighbour has filled the site, none of which is sought here, and nor is any barrier.", "known_errors": ["Our check against measurements, mostly quoted ones, had only lone atoms in pure metals, with no halogen and only two on a lattice site. It added the interstitials' zero-point energies. For the deepest H's energy against the enthalpy of solution in the bulk, in 14 cases (H), rev-vdW-DF2 was off by a mean 0.11 eV (24% of their mean size), and by 21% in the changes between them, which met our mark. The first figure is 42% in RPBE, 52% in BEEF-vdW and 23% in r²SCAN+rVV10. For the face's state against the deepest, beside the enthalpy of segregation, in 15 cases (C, S, Si and H), rev-vdW-DF2 was off by a mean 0.29 eV (23% of their mean size), and by 56% in the changes between them, which missed our mark. The first figure is 25% in RPBE, 25% in BEEF-vdW and 30% in r²SCAN+rVV10. Those on a lattice site were off by 0.70 eV (50%) and 0.75 eV (79%), against measurements that we had marked beforehand as weak.", "In random samples, the differences between a case's states and tops moved by a mean 0.01 eV (1% of their mean size) and at most 0.10 eV, in 174 cases, with two more k-points each way in rev-vdW-DF2. Lone atoms' formation energies then moved by a mean 0.01 eV (1% of their mean size) and at most 0.14 eV, in 171 cases. The Bader charges' grid wasn't tested.", "Our DFT code, a second code with its own datasets, differed on the energies between states and tops by a mean 0.02 eV (1% of their mean size) and at most 0.14 eV, in 122 cases, and in r²SCAN+rVV10 by a mean 0.02 eV (1% of their mean size) and at most 0.15 eV, in 122 cases. It didn't repeat the formation energies.", "On lattice sites, a larger slab moved those differences in rev-vdW-DF2 by a mean 0.11 eV (13% of their mean size) and at most 0.53 eV, in 18 cases, and the formation energies by a mean 0.09 eV (5% of their mean size) and at most 0.59 eV, in 20 cases.", "Between the atoms, a larger slab moved those differences in rev-vdW-DF2 by a mean 0.08 eV (4% of their mean size) and at most 0.37 eV, in 9 cases, and the formation energies by a mean 0.05 eV (4% of their mean size) and at most 0.20 eV, in 9 cases.", "With three times the starts, on the same potential, 1 of 119 states and 1 of 15 tops were new or over 0.05 eV lower."], "sites": [{"site_under_the_outermost_atoms_Å": 0.3, "the_guest_lies": "in the site", "formation_energy_eV": {"rev-vdW-DF2": -0.41, "RPBE": -0.24, "BEEF-vdW": -0.18, "r²SCAN+rVV10": -0.36, "range": "0.23 eV, 77% of their mean size", "signs": "agree"}, "energy_over_that_at_4.4_Å_eV": {"rev-vdW-DF2": -1.67, "RPBE": -1.6, "BEEF-vdW": -1.55, "r²SCAN+rVV10": -1.91, "range": "0.36 eV, 21% of their mean size", "signs": "agree"}, "in_rev-vdW-DF2": {"move_off_the_site_Å": 0.5, "height_over_the_clean_face's_outermost_atoms_Å": 0.25, "nearest_neighbours_Å": {"Ir": [2.74, 2.74, 3.27, 3.28], "Al": [2.89, 2.89, 2.89, 2.89, 2.96, 2.96]}, "bader_charge_e": 1.38, "largest_move_of_a_film_atom_Å": 0.32, "it_and_its_neighbours_Å": "Sc 0.00 0.00 0.25; Ir -2.19 1.55 -0.27; Ir 2.19 -1.55 -0.27; Al -2.72 -0.96 0.02; Al 0.00 -2.88 0.01; Al 0.00 2.88 0.01; Al 2.72 0.97 0.01; Al 1.20 -0.84 -2.33; Al -1.19 0.85 -2.33; Ir -1.21 -1.71 -2.26; Ir 1.22 1.72 -2.26"}}, {"site_under_the_outermost_atoms_Å": 2.3, "the_guest_lies": "in the site", "formation_energy_eV": {"rev-vdW-DF2": 0.21, "RPBE": 0.39, "BEEF-vdW": 0.4, "r²SCAN+rVV10": 0.39, "range": "0.19 eV, 55% of their mean size", "signs": "agree"}, "energy_over_that_at_4.4_Å_eV": {"rev-vdW-DF2": -1.05, "RPBE": -0.96, "BEEF-vdW": -0.97, "r²SCAN+rVV10": -1.16, "range": "0.20 eV, 19% of their mean size", "signs": "agree"}, "in_rev-vdW-DF2": {"move_off_the_site_Å": 0.41, "height_over_the_clean_face's_outermost_atoms_Å": -1.94, "nearest_neighbours_Å": {"Ir": [2.65, 2.65, 2.94, 2.94, 3.22, 3.22], "Al": [2.75, 2.75, 2.75, 2.75, 2.86, 2.86, 2.88, 2.88]}, "bader_charge_e": 1.33, "largest_move_of_a_film_atom_Å": 0.42, "it_and_its_neighbours_Å": "Sc 0.00 0.00 -1.94; Ir 1.17 1.66 -0.24; Ir -1.17 -1.66 -0.24; Al 0.00 -2.73 -2.25; Al 2.57 0.91 -2.25; Al -2.57 -0.91 -2.25; Al 0.00 2.73 -2.25; Al -1.37 0.97 0.38; Al 1.37 -0.97 0.38; Al -1.21 0.86 -4.41; Al 1.21 -0.85 -4.41; Ir 2.38 -1.68 -2.36; Ir -2.38 1.68 -2.36; Ir -1.22 -1.72 -4.37; Ir 1.22 1.72 -4.37"}}, {"site_under_the_outermost_atoms_Å": 4.4, "the_guest_lies": "in the site", "formation_energy_eV": {"rev-vdW-DF2": 1.26, "RPBE": 1.36, "BEEF-vdW": 1.37, "r²SCAN+rVV10": 1.55, "range": "0.29 eV, 21% of their mean size", "signs": "agree"}, "in_rev-vdW-DF2": {"move_off_the_site_Å": 0.13, "height_over_the_clean_face's_outermost_atoms_Å": -4.29, "nearest_neighbours_Å": {"Al": [2.73, 2.73, 2.73, 2.73, 2.75, 2.75, 2.77, 2.77], "Ir": [2.84, 2.84, 2.89, 2.89, 3.03, 3.03]}, "bader_charge_e": 1.31, "largest_move_of_a_film_atom_Å": 0.22, "it_and_its_neighbours_Å": "Sc 0.00 0.00 -4.29; Al 0.02 2.73 -4.37; Al 2.57 0.93 -4.37; Al -2.57 -0.93 -4.37; Al -0.02 -2.73 -4.37; Al 1.29 -0.91 -2.04; Al -1.29 0.91 -2.04; Al -1.25 0.88 -6.60; Al 1.25 -0.89 -6.60; Ir 1.20 1.69 -2.35; Ir -1.20 -1.69 -2.35; Ir -2.36 1.67 -4.40; Ir 2.36 -1.67 -4.40; Ir 1.21 1.71 -6.48; Ir -1.21 -1.72 -6.48"}}], "run_times": ["rev-vdW-DF2 single points on a crystal at several volumes in VASP, 3 runs (1 to 2 atoms): 359 to 442 s each on 16 vCPUs (AMD EPYC).", "RPBE single points on a crystal at several volumes in VASP, 3 runs (1 to 2 atoms): 24 to 56 s each on 16 vCPUs (AMD EPYC).", "BEEF-vdW single points on a crystal at several volumes in VASP, 3 runs (1 to 2 atoms): 226 to 589 s each on 16 vCPUs (AMD EPYC, Intel Xeon).", "r²SCAN+rVV10 single points on a crystal at several volumes in VASP, 3 runs (1 to 2 atoms): 80 to 231 s each on 16 vCPUs (AMD EPYC).", "a search with the learned potential PET-MAD, 4 runs (48 atoms): 34 to 50 s each on 16 vCPUs (AMD EPYC).", "rev-vdW-DF2 relaxation of a slab in VASP, with the learned potential PET-MAD choosing the steps, 5 runs (48 atoms): 346 to 588 s each on 16 vCPUs (AMD EPYC).", "rev-vdW-DF2 single point on a slab in VASP, with Bader's charges by critic2, 4 runs (48 atoms): 249 to 468 s each on 16 vCPUs (AMD EPYC, Intel Xeon).", "RPBE, BEEF-vdW and r²SCAN+rVV10 single points on a slab in VASP, 4 runs (48 atoms): 1,354 to 1,827 s each on 16 vCPUs (AMD EPYC).", "rev-vdW-DF2 test for spin in VASP, 4 runs (48 atoms): 641 to 1,628 s each on 16 vCPUs (AMD EPYC, Intel Xeon)."]}